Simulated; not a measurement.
{"formula": "Ti4GeSi7", "space_group": "I2_12_12_1", "property": "barrier to an atom's migration", "of": {"atom": "Si", "mechanism": "vacancy", "path": "the easiest that leads in all three directions"}, "method": {"name": "r²SCAN in a supercell, on paths from nudged elastic bands in the learned potential PET-MAD", "program": "The DFT code, with UPET 0.3.1 and ASE 3.30 for the paths", "known_error": "For vacancies in eight pure metals in our tests, plain r²SCAN missed measured barriers by 0.12 eV on average."}, "notes": ["The barrier is the least energy, above the lowest form of one isolated vacancy, at which the hops that were found join into one network in three directions. The energy to make the vacancy, its binding to other defects, and zero-point motion are left out.", "The supercell has 96 atoms and repeats every 11.9 Å, with the crystal's lattice held. The vacancy is neutral, since the crystal is a metal.", "The potential's own values and the size corrections come from structures that the learned potential PET-MAD relaxed and DFT didn't. The potential was trained on r²SCAN.", "Each energy has its own size correction, for the strain between the defect and its periodic copies, which the potential finds in a cell of 192 atoms. The nearest copies lie hardly farther off in the larger cell, so it shows only part of the strain.", "An element's sites are numbered in the order in which the structure lists them.", "Fixed settings of the search for hops, unless a run says otherwise: BFGS relaxes the defect's forms to 0.015 eV/Å or for 150 steps, whichever comes first. A band starts with 5 to 9 images between its ends, and has springs of 1 eV/Å² and the improved tangent. FIRE moves it to 0.3 eV/Å or for 25 steps, and then, with its top image climbing and looser limits for the others, to 0.04 eV/Å or for 80 steps. A band that passes a resting place is split there. A top image that hasn't settled is then moved on its own, by BFGS. A hop is given up if its ends relax to other places, if over 0.12 eV/Å is left on its top image, or if an atom jumps over 2.2 Å between images. In a larger cell BFGS relaxes each form and saddle to 0.01 eV/Å or for 110 steps, with a saddle kept from moving along its band. Any band still running 120 minutes into the search is stopped, and so is any relaxation at 180 minutes.", "Fixed settings of DFT's correction of a hop: it takes up to 10 quasi-Newton steps, which start from the potential's force constants and move no atom over 0.2 Å. They end once the next is predicted to change the energy by under 0.02 eV, or 0.06 after the last that is allowed, and that change is added. A saddle whose first forces reach 0.15 eV/Å (rms) is also tested by a step off it, if any step is left."], "caution": "Some of these results are doubtful; see the notes after them.", "structure": {"cell": {"a": 8.28, "b": 8.553, "c": 9.618}, "sites": [["Ti", "4a", 0.2494, 0, 0.25], ["Ti", "4b", 0.25, 0.5006, 0], ["Ti", "4c", 0, 0.25, 0.3747], ["Ti", "4c", 0, 0.25, 0.8766], ["Ge", "4a", 0.5862, 0, 0.25], ["Si", "4a", 0.9164, 0, 0.25], ["Si", "8d", 0.0894, 0.0015, 0.0031], ["Si", "8d", 0.1624, 0.2509, 0.1257], ["Si", "8d", 0.1633, 0.2461, 0.6218]], "relaxed_in": "r²SCAN", "starting_structure": "an ordered model of a disordered alloy, made by putting other elements into a structure from the Materials Project or the Crystallography Open Database and relaxing it with the learned potential PET-OMat"}, "values": {"barrier_in_all_three_directions_eV": 0.72, "hops_calculated_in_DFT": [{"between": "Si3 and Si3", "length_Å": 2.69, "direction": "along a", "saddle_above_the_lowest_form_eV": 0.46}, {"between": "Si4 and Si3", "length_Å": 2.82, "saddle_above_the_lowest_form_eV": 0.66}, {"between": "Si4 and Si2", "length_Å": 2.51, "saddle_above_the_lowest_form_eV": 0.72}, {"between": "Si2 and Si3", "length_Å": 2.51, "saddle_above_the_lowest_form_eV": 0.83}, {"between": "Si1 and Si3", "length_Å": 2.53, "saddle_above_the_lowest_form_eV": 0.89}], "energy_above_the_lowest_form_eV": {"Si4": 0.0, "Si2": 0.04, "Si1": 0.07, "the split form on Si2/Si2": 0.23, "the split form on Si1/Si2": 0.33}, "neighbours_of_the_moving_atom": {"at_the_limiting_saddle": "2 Ti at 2.46 Å and 3 Si at 2.55 to 2.74 Å", "nearest_other_atom_there": "Ge at 2.72 Å", "nearest_Ti_there_had_they_not_moved": "2.32 to 2.37 Å", "nearest_Ti_when_it_is_on_its_lattice_site": "5 at 2.56 to 2.81 Å"}, "size_correction_in_the_barrier_eV": 0.0, "by_the_learned_potential_alone": {"barrier_in_all_three_directions_eV": 0.6, "energies_along_the_limiting_hop_without_size_correction_eV": [0.0, 0.28, 0.56, 0.6, 0.52, 0.24, 0.03], "limiting_hop_bows_by_Å": 0.0}}, "ground_state": {"method": "r²SCAN", "program": "dft", "energy_above_hull_meV_per_atom": 45, "magnetic_order": "none"}, "notes_on_the_results": {"notes": ["As the potential relaxes it, without DFT, the vacancy is lowest at Si4. It is 0.04 eV higher at Si2; 0.06 eV higher at Si1; 0.17 eV higher when split, with one Si between two empty sites, Si1 and Si2, that lie 2.77 Å apart (that Si has 2 Si at 2.31 to 2.38 Å and 4 Ti at 2.52 to 2.77 Å); and 0.17 eV higher at Si3.", "The path also needs 4 other kinds of hop, with lower saddles, which this calculation left to the potential. Only hops between Si's own sites were tried, though in an alloy a path through another element's may be lower.", "On the potential's vacancy and saddle, r²SCAN found forces of 0.09 eV/Å (rms). Relaxing them in r²SCAN moved atoms by up to 0.04 Å. That took 1 step for the vacancy and 1 step for the saddle.", "The easiest path, which crosses the crystal along c, takes 0.35 eV, by a calculation that rests partly on structures which only the potential relaxed.", "In the supercell the potential has 0.25 eV for the saddle that limits its own easiest path, and on the same structures, with no atom moved, a second potential, PET-OMat, has 0.32 eV.", "The search follows a limited number of forms and hops, and can miss a lower path. Of 34 candidate hops, 17 were followed to a saddle, and 6 of those proved to be several hops in a row."]}, "run_times": {"this_property": ["The learned potential PET-MAD, relaxations and nudged elastic bands for a vacancy's hops (95 atoms, at least 17 paths, minima and saddles relaxed again with 191 atoms): 6.9 min on 16 vCPUs (Intel Xeon).", "The learned potential PET-MAD, finite-difference Hessian to precondition DFT's steps, 10 runs (95 atoms): 73 s to 1.7 min each on 4 vCPUs, summing to 14 min.", "r²SCAN single point, 20 runs (95 atoms, 4×4×4 k-mesh): 1.8 to 4.3 min each on 16 vCPUs (AMD EPYC), summing to 69 min.", "Together these used 21 vCPU-hours."]}}